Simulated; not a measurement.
{"fragment": "H", "formula": "H", "face": "CoSi₂(110)", "about": "Part of a network of reactions for the thermal atomic layer deposition of CoSi2 on itself. The slab was cut from the crystal at rev-vdW-DF2's lattice (a = 5.349 Å), and is 7.6 Å thick, with its lowest 60% of atoms held and Co and Si outermost. In rev-vdW-DF2 its surface energy is 16% above that of the lowest face that was tried, (111), at chemical potentials midway between those of the film's equilibria with its two neighbouring solids. In rev-vdW-DF2's tests of this slab with Cl, CO and an adatom, a finer k-mesh than the energies' moved an energy of adsorption by up to 0.03 eV (1.8%), a wider cell (where the site was the same) by 0.02 eV (1.3%), and more held layers by 0.03 eV (1.8%), where the percentages are of those energies' mean size.", "method": "Plane-wave PAW DFT. rev-vdW-DF2 made the structures and vibrations, from starts that learned potentials proposed, and r²SCAN+rVV10, optB88-vdW and RPBE are single points on those structures. optB88-vdW is close kin to rev-vdW-DF2, so their agreement shows little, and RPBE has no dispersion, so it binds large fragments too weakly. A star marks what is adsorbed. Each fragment is alone in its cell on a clean face, where a film that grows is crowded and rough. Energies are electronic, with no zero-point energy unless they say so. The slab is Co30Si60, with its lowest 54 atoms held, in a cell of 1.21 nm² by 22.5 Å, with a dipole correction. Its k-mesh is 2×2 shifted for structures and 3×3 shifted for energies, which are extrapolated from a Gaussian smearing of 0.2 eV. Each energy had a search for lower electronic states. rev-vdW-DF2's also tested for a magnet, and the other methods have spin only where it found one. Free molecules and solids were relaxed in rev-vdW-DF2 too, in cells and meshes of their own, and each method has one cutoff for them and the slab. Atoms count as bonded within 1.22 times the sum of their covalent radii plus 0.1 Å, and hollows of different stacking aren't told apart. Wavenumbers are with the slab held still, so by the reduced mass the stretch of a bond to one of its atoms is too low, by up to about half where that atom is much the lighter.", "search": "The learned potential PET-MAD relaxed 32 starts, which were made by docking it at random sites. Another learned potential relaxed 48 more starts. DFT relaxed 2 of the proposed structures.", "known_errors": ["Against 9 binding energies of H, O and small molecules on Ru, Rh and Ir, derived from measurements, the mean absolute error was 0.33 eV (29% of the mean size) in rev-vdW-DF2, 0.49 (43%) in r²SCAN+rVV10, 0.33 (29%) in optB88-vdW and 0.29 (25%) in RPBE. In rev-vdW-DF2, all of them were too strong. RPBE's error is mostly that of NH₃ and two alkanes, which it binds too weakly or not at all. In rev-vdW-DF2, 7 differences between them of over 0.2 eV (0.61 on average) were 25% off, and 100% had the right sign. So rev-vdW-DF2 missed our pass mark (0.2 eV and 25%, with differences under 50% off and 85% right in sign). Trends between faces are barely tested. No measured case had a halogen, a precursor or a large ligand, or was on Mo or a compound.", "A random 75 early fragments were searched again, about three times as hard and from another seed. In rev-vdW-DF2 that found a state over 0.1 eV lower (3% of a mean formation energy) in 6 of them, by at most 0.8 eV. The larger ones among them had had about 50 to 65 starts on PET-MAD, where later ones have 112."], "formation_energy_eV": {"reaction": "0.5 H2(g) → H*", "rev-vdW-DF2": -0.26, "r²SCAN+rVV10": -0.41, "optB88-vdW": -0.23, "RPBE": -0.14, "range": "0.27 eV, 104% of their mean size (0.18 eV without RPBE)", "signs": "agree"}, "in_rev-vdW-DF2": {"bonded": "H to 1 Co and 1 Si", "bonds_to_the_slab_Å": {"H1–Co(s)": [1.64], "H1–Si(s)": [1.67]}, "bader_charge_e": -0.48, "work_function_eV": {"clean": 5.09, "with_it": 5.06}, "d_band_centre_of_the_bonded_atoms_when_clean_eV": -1.17, "largest_move_of_a_slab_atom_Å": 0.15, "wavenumbers_cm-1": "475 1074 1382", "poses_and_their_eV_above_it_on_the_structures_mesh": [["H to 1 Co and 1 Si", 0.0], ["H to 1 Si", 0.14]], "structure_Å": "H1 0.00 0.00 0.99; Co(s) -0.90 -0.99 0.03; Si(s) -0.32 1.34 0.04"}, "run_times": ["a search for a fragment's poses with the learned potential PET-MAD (91 atoms): 59 s on 16 vCPUs (AMD EPYC).", "relaxations with a learned potential, and not DFT (91 atoms): 6 s on one shared H100.", "rev-vdW-DF2 relaxation of a slab, 3 runs (90 to 91 atoms): 25 to 100 s each on 16 vCPUs (AMD EPYC).", "rev-vdW-DF2 single point on a slab, with a search for lower electronic states, 3 runs (90 to 91 atoms): 28 to 432 s each on 16 vCPUs (AMD EPYC).", "r²SCAN+rVV10 single point on a slab, with a search for lower electronic states, 2 runs (90 to 91 atoms): 119 to 234 s each on 16 vCPUs (AMD EPYC, Intel Xeon).", "optB88-vdW single point on a slab, with a search for lower electronic states, 2 runs (90 to 91 atoms): 45 to 46 s each on 16 vCPUs (AMD EPYC, Intel Xeon).", "RPBE single point on a slab, with a search for lower electronic states, 2 runs (90 to 91 atoms): 34 to 50 s each on 16 vCPUs (AMD EPYC, Intel Xeon).", "rev-vdW-DF2 force constants of an adsorbate by finite differences in the DFT code (91 atoms): 89 s on 16 vCPUs (Intel Xeon)."]}